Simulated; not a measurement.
{"formula": "SrW4O12", "space_group": "Im-3m", "property": "Bader charges", "method": {"name": "r²SCAN+U (U = 3 eV on W), with Bader's analysis of the density", "program": "our DFT code", "known_error": "In our tests on over 100 crystals, our DFT code's and VASP's mean charges of an element differed by 0.01 e in the median, and by about 0.3 e at most, in perchlorates, where our DFT code's match a calculation with all the electrons."}, "notes": ["A Bader charge is not an oxidation state: in a salt it's usually smaller, and in an alloy it also counts how the atoms share the space.", "Our own script averages the atoms' charges, and gives any maximum of the density on a bond between two like atoms of a non-metal or metalloid to those atoms.", "Electrons between the atoms, as in an electride, count as an atom's unless the density has a maximum there.", "The values leave out spin–orbit coupling.", "The remaining notes are on the crystal's structure and ground state.", "r²SCAN+U can choose the wrong magnetic order, or give one to a crystal that really has none."], "caution": "The crystal's structure or ground state is in some doubt; see the notes after the results.", "values": {"mean_charges_e": {"Sr": 1.63, "W": 3.11, "O": -1.17}, "mean_basin_volumes_Å3": {"Sr": 14.5, "W": 9.0, "O": 14.1}}, "structure": {"cell": {"a": 7.691}, "sites": [["Sr", "2a", 0, 0, 0], ["W", "8c", 0.25, 0.25, 0.25], ["O", "24h", 0, 0.2463, 0.2463]], "relaxed_in": "r²SCAN+U (U = 3 eV on W)", "starting_structure": "a calculated one from the Alexandria database"}, "ground_state": {"method": "r²SCAN+U", "program": "our DFT code", "energy_above_hull_meV_per_atom": 32, "magnetic_order": "ferromagnetic", "kind_of_order_is_decided_in_this_method": false}, "notes_on_the_results": {"notes": ["The basins leave out 3% of the cell, where the density is under 0.001 electrons per bohr³.", "The remaining notes are on the crystal's structure and ground state.", "The ground state's Fermi level lies about 1.3 eV above a gap of about 1.0 eV, with 2 electrons between them for every 17 atoms.", "The crystal comes out as a metal with its U, which suits insulators: a U favours moments, and an order of charges or orbitals that would open a gap can be missed.", "The moments vanish in a run with spin–orbit coupling, so the magnetic order that is given may exist only without it."]}, "run_times": {"this_property": ["Our DFT code, r²SCAN+U single point with Bader charges (17 atoms, 10×10×10 k-mesh, spin-polarised): 27 s on 16 vCPUs (AMD EPYC)."]}}